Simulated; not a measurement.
{"formula": "Pd3Tl2S2", "space_group": "R-3m", "property": "phonon-limited electrical resistivity", "method": {"name": "Harmonic phonons and their coupling to the electrons by linear response in PBEsol, with spin–orbit coupling, and then the Boltzmann equation, whose result our own script scales to the converged plasma energy", "program": "dft", "known_error": "In our tests on 16 heavy metals it gave 0.6 to 1.3 times the measured resistivities, and typically 0.85 times."}, "notes": ["The mesh of phonons stands for a supercell 11 Å wide. The electrons' smearing of 0.4 eV, with which the phonons were calculated, can hide a weak charge-density wave. For the sums over the Fermi surface, the phonons and their coupling were interpolated onto a much denser mesh.", "The resistivity that is given without an axis is the inverse of the conductivity's mean over directions, the mean free path is a mean too, and the plasma energy a root mean square.", "In our tests on 19 superconductors, which were without spin–orbit coupling, λ in PBEsol missed the value inferred from experiment by a factor of 1.4 on average.", "It's in PBEsol since we don't run r²SCAN's linear response with spin–orbit coupling."], "caution": "Some of these results are doubtful; see the notes after them.", "values": {"resistivity_300K_microohm_cm": 62, "resistivity_by_axis_300K_microohm_cm": {"a": 62, "c": 60}, "resistivity_rise_300K_percent_per_K": 0.35, "resistivity_77K_microohm_cm": 12, "resistivity_of_8nm_wire_along_best_of_three_axes_300K_microohm_cm": 99, "current_weighted_mean_free_path_300K_nm": 5.3, "drude_lifetime_300K_fs": 11, "electronic_thermal_conductivity_by_wiedemann_franz_300K_W_per_m_K": 12, "plasma_energy_eV": 2.6, "plasma_energy_by_axis_eV": {"a": 2.6, "c": 2.6}, "root_mean_square_fermi_speed_1e6_m_per_s": 0.35, "states_of_both_spins_at_fermi_level_per_eV_per_atom": 0.42, "electron_phonon_coupling_lambda": 0.35, "transport_electron_phonon_coupling": 0.37, "phonon_energy_below_which_half_of_the_transport_coupling_lies_meV": 9.2, "phonon_energy_below_which_half_of_the_resistivity_at_77K_lies_meV": 8.2}, "structure": {"cell": {"a": 5.887, "c": 14.14}, "sites": [["Pd", "9d", 0.5, 0, 0.5], ["Tl", "3a", 0, 0, 0], ["Tl", "3b", 0, 0, 0.5], ["S", "6c", 0, 0, 0.2802]], "relaxed_in": "r²SCAN", "starting_structure": "a calculated one from the Materials Project"}, "ground_state": {"method": "r²SCAN", "program": "dft", "energy_above_hull_meV_per_atom": 0, "magnetic_order": "none"}, "notes_on_the_results": {"notes": ["The values aren't for the structure given, but for the one to which it relaxes again in PBEsol without spin–orbit coupling, where its volume is 4.0% smaller.", "The density of states is averaged over much less than 0.1 eV, and a mean over that range differs from it.", "In μΩ cm, the resistivity is 1207 times the transport coupling, λ_tr, over the square of the plasma energy in eV, times 0.97 for how fully 300 K excites the phonons, and times 0.99 for the rest: the current favours the states that scatter least, and the bands change within kT of the Fermi level. The rise with temperature and the value at 77 K are by Ziman's formula, which at 77 K lay 10 to 80% above the full Boltzmann equation in our tests.", "The wire is a square one along c, the best of three directions at right angles, whose walls scatter every electron diffusely. Wires in other directions may differ: in our two tests on cubic metals, they gave up to 7% more in NiAl, and about twice as much in ReO₃.", "The mean free path isn't scaled to the converged plasma energy, and its convergence with the mesh for the Fermi surface wasn't checked. With an eighth of the points on the mesh for the Fermi surface, the resistivity comes out 1% higher, and changes by up to 2% along single directions, and the wire's differs by under 1%. The full mesh's density of states is within 3% of the converged one. The phonons' own mesh wasn't refined."]}, "run_times": {"this_property": ["PBEsol single point, 2 runs (7 atoms): 3 s (4×4×4 k-mesh) and 7 s (9×9×9 k-mesh) on 4 vCPUs (AMD EPYC).", "PBEsol relaxation (7 atoms, 7×7×7 k-mesh, 5 steps): 18 s on 4 vCPUs (Intel Xeon Platinum 8375C).", "PBEsol+SOC DFPT electron–phonon coupling with its ground state, Boltzmann resistivity and Eliashberg equations (7 atoms, 6×6×6 k-mesh, 2×2×2 q-mesh, 14×14×14 fine k- and q-mesh): 22 min on 60 vCPUs (AMD EPYC).", "Together these used 22 vCPU-hours."]}}